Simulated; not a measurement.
{"formula": "CaGeO3", "space_group": "Pnma", "property": "the elastic constants, and the bulk, shear and Young's moduli", "method": {"name": "small strains, starting from the crystal as relaxed in rVV10", "program": "VASP 6.6.1", "run_in": "rVV10", "as_run": ["VASP strained the relaxed crystal, in rVV10."], "in_general": "The cell is strained slightly along each independent direction, its atoms are relaxed, and the elastic constants are read from the stresses, in the ground state's own method and magnetic order. The moduli are Hill's means for a dense polycrystal at 0 K. They say how a perfect crystal gives at first, and nothing of when it yields or breaks. Our DFT code, VASP or ABINIT gives the forces and stresses, and our own scripts fit the constants to them. Outside our DFT code they also relax the atoms, and they correct VASP's stress for its cutoff."}, "notes": ["VASP strained the relaxed crystal, in rVV10."], "values": {"bulk_modulus_in_GPa": 161, "shear_modulus_in_GPa": 96, "Young's_modulus_in_GPa": 240}, "structure": {"cell": {"a": 5.405, "b": 7.575, "c": 5.347}, "sites": [["Ca", "4c", 0.0434, 0.25, 0.4908], ["Ge", "4a", 0, 0, 0], ["O", "4c", 0.4815, 0.25, 0.5792], ["O", "8d", 0.2098, 0.5411, 0.7075]], "relaxed_in": "rVV10", "starting_structure": "a calculated one from the Materials Project"}, "notes_on_the_results": {"notes": ["Elastic constants in GPa (atoms relaxed under strains of about 1%, x along a and y in the plane of a and b): C₁₁ = 275, C₁₂ = 102, C₁₃ = 96.8, C₂₂ = 279, C₂₃ = 111, C₃₃ = 279, C₄₄ = 104, C₅₅ = 81.7, C₆₆ = 124.", "A polycrystal, by Hill's mean: bulk modulus 161 GPa, shear modulus 95.7 GPa, Young's modulus 240 GPa, Poisson's ratio 0.25."]}, "run_times": {"this_calculation": ["The learned potential PET-OMat, finite-difference Hessian to precondition DFT's relaxation, 7 runs (20 atoms): 9 to 12 s each on 4 vCPUs (AMD EPYC), summing to 73 s.", "VASP, rVV10 relaxation in a fixed cell for the elastic constants, 7 runs (20 atoms, 96 k-points): from 2.8 min (2 steps) to 4.8 min (3 steps) on 32 vCPUs (AMD EPYC), summing to 27 min.", "Together these used 14 vCPU-hours."]}}